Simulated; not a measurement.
{"formula": "Ba8Rh2Au3", "space_group": "C2/m", "property": "Mössbauer parameters", "of": {"nucleus": "197Au"}, "method": {"name": "r²SCAN", "program": "dft", "known_error": "Those of linear gold(I) were 11 to 38% too small, and those of square-planar gold(III) up to 1.9 mm/s off, most of all where the measured one is near zero. These runs use the DFT code's usual PAW data, as the ground state did."}, "notes": ["The hyperfine field rests on the calculated magnetic order, leaves out its orbital and dipolar parts, which can be as large, and isn't given as a value. It has hardly been tested at this nucleus, and may be several times off.", "Spin–orbit coupling is left out, which can move the gradients at and beside Au. In our tests it moved some heavy elements' by next to nothing, and Bi's in Bi₂Se₃ by over half.", "The gradients are those of the magnetic state, whose order, uneven filling of the orbitals or slight distortion can give a site a gradient or an asymmetry that the structure's symmetry forbids.", "Where the asymmetry is near 1, the signs and Vzz's axis say little.", "The line was fitted to shifts from −1.47 to +2.45 mm/s, so one outside that range may be further off."], "caution": "Some of these results are doubtful; see the notes after them.", "values": {"sites": {"Au1": {"isomer_shift_mm_per_s": null, "quadrupole_splitting_mm_per_s": -0.47, "Vzz_1e21_V_per_m2": -4.33, "asymmetry": 0.39, "Vzz_axis": "along b", "contact_hyperfine_field_T": null}, "Au2": {"isomer_shift_mm_per_s": null, "quadrupole_splitting_mm_per_s": 0.81, "Vzz_1e21_V_per_m2": 6.59, "asymmetry": 0.99, "contact_hyperfine_field_T": null}}}, "structure": {"cell": {"a": 16.061, "b": 9.229, "c": 7.892, "beta": 108.74}, "sites": [["Ba", "4i", 0.127, 0, 0.7372], ["Ba", "4i", 0.366, 0, 0.2773], ["Ba", "8j", 0.1367, 0.2433, 0.271], ["Rh", "4i", 0.2523, 0, 0.5005], ["Au", "2a", 0, 0, 0], ["Au", "4h", 0, 0.2505, 0.5]], "relaxed_in": "r²SCAN", "starting_structure": "a calculated one from the Alexandria database"}, "ground_state": {"method": "r²SCAN", "program": "dft", "energy_above_hull_meV_per_atom": 29, "magnetic_order": "ferromagnetic", "kind_of_order_is_decided_in_this_method": false}, "notes_on_the_results": {"notes": ["The parameters are for atoms at rest. Velocities are for the γ ray of 77.3 keV. The splitting has the sign of eQVzz, for the ground level's tabulated quadrupole moment Q of +547 mb (Stone, IAEA, INDC(NDS)-0833, 2021). A site's number counts its element's sites in the structure's order.", "At Au1 the isomer shift comes out as +8.58 mm/s.", "At Au1, a coarser mesh of k-points changes the quadrupole splitting by 0.03 mm/s.", "At Au1 the calculation gives a contact hyperfine field of +9.1 T, counted as positive along the crystal's net spin moment.", "At Au2 the isomer shift comes out as +8.99 mm/s.", "At Au2 the asymmetry is so near 1 that the quadrupole splitting and Vzz have no sign.", "At Au2 the calculation gives a contact hyperfine field of +24.6 T, counted as positive along the crystal's net spin moment.", "The isomer shift is against a source in Pt, from the density at the nucleus by a straight line that is fitted to the measured shifts of 12 sites. It misses those by nearly a fifth of their range, so the shift isn't given as a value.", "The remaining notes are on the crystal's structure and ground state.", "The magnetic order is undecided, since no order with opposed spins was tried. DFT often gives a metal weak moments that the real one lacks, so this one's may not be real."]}, "run_times": {"this_property": ["r²SCAN single point with electric field gradients (13 atoms, 384 k-points, spin-polarised): 3.7 min on 16 vCPUs (Intel Xeon).", "r²SCAN single point with electric field gradients on a coarser k-mesh as a check (13 atoms, 189 k-points, spin-polarised): 96 s on 16 vCPUs (Intel Xeon).", "Together these used 85 vCPU-minutes."]}}